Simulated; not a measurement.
{"formula": "Ca2Pd4SnSb3", "space_group": "P-4m2", "property": "plasma frequency and Fermi velocity", "method": {"name": "r²SCAN", "program": "The DFT code and BoltzTraP2 26.3.1", "known_error": "In our tests on 28 metals, its plasma frequencies missed the measured ones by 13% in the median and were mostly too high, most of all in the magnets Fe and FeSn, at 1.7 and 2.6 times the measured."}, "notes": ["BoltzTraP2 interpolated the bands from 594 irreducible k-points. The sums over the Fermi surface are at 300 K, without spin–orbit coupling. The plasma frequency is Drude's, unscreened. All electrons are taken to have one mean free path λ, which isn't calculated. Correlations that make electrons heavier are left out."], "values": {"plasma_frequency_eV": 4.77, "rms_fermi_velocity_1e5_m_per_s": 6.48, "resistivity_times_mean_free_path_1e-16_ohm_m2": 14.5, "lowest_plasma_frequency_eV": 4.42, "highest_plasma_frequency_eV": 4.94, "resistivity_times_mean_free_path_along_best_axis_1e-16_ohm_m2": 13.4, "resistivity_times_mean_free_path_along_worst_axis_1e-16_ohm_m2": 17.5}, "structure": {"cell": {"a": 4.5, "c": 11.063}, "sites": [["Ca", "2g", 0, 0.5, 0.2348], ["Pd", "1a", 0, 0, 0], ["Pd", "1b", 0.5, 0.5, 0], ["Pd", "2g", 0, 0.5, 0.6349], ["Sn", "1c", 0.5, 0.5, 0.5], ["Sb", "1d", 0, 0, 0.5], ["Sb", "2g", 0, 0.5, 0.8693]], "relaxed_in": "r²SCAN", "starting_structure": "a calculated one from the Alexandria database"}, "ground_state": {"method": "r²SCAN", "program": "dft", "energy_above_hull_meV_per_atom": 44, "magnetic_order": "none"}, "notes_on_the_results": {"notes": ["The plasma frequency is 4.94 eV in the ab plane and 4.42 along c, with a root mean square of 4.77. On their own k-mesh, these sums have 0.46 states per eV and atom at the Fermi level.", "The resistivity times λ is 13.4 × 10⁻¹⁶ Ω m² in the ab plane and 17.5 along c, with a harmonic mean of 14.5."]}, "run_times": {"this_property": ["r²SCAN single point with band energies (10 atoms, 196 k-points, bands at 42 k-points): 28 s on 4 vCPUs (AMD EPYC).", "r²SCAN single point with band energies, 6 runs (10 atoms, 196 k-points): from 14 s (bands at 105 k-points) to 35 s (bands at 320 k-points) on 16 vCPUs (AMD EPYC), summing to 2.8 min.", "BoltzTraP2, band interpolation and Boltzmann transport, 4 runs (10 atoms, 6 bands): from 4 s (42 irreducible k-points) to 7 s (594 irreducible k-points) on 4 vCPUs, summing to 20 s.", "Together these used 49 vCPU-minutes."]}}